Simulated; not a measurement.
{"formula": "Pm2O3", "space_group": "Ia-3", "property": "lattice thermal conductivity", "of": {"temperature_K": 600}, "method": {"name": "the phonons' Boltzmann equation with three-phonon, four-phonon and isotope scattering, and wave-like tunnelling between branches, on forces from r²SCAN", "program": "Our DFT code, phono3py 4.13 and FourPhonon 1.3, with our own scripts for the force constants", "known_error": "In our test of r²SCAN near 300 K on 44 crystals that are bonded in three dimensions, it lay typically 13% above single crystals' measured values and 50% above polycrystals', and one in ten was off by a factor of 2."}, "notes": ["The conductivity is a mean over directions, for the perfect lattice as it is at 0 K, whether or not that survives to this temperature.", "The force constants were fitted to the forces in 36 randomly displaced supercells, with Born charges found by perturbation theory in our DFT code with r²SCAN.", "The strongest bonds set the cubic forces' share, which says little of a loosely held atom.", "The carriers' medians are weighted by the heat that each mode carries, and that of the free path needn't be the product of the other two. These medians follow whichever modes still carry the heat, so more scattering can raise them.", "Branches are counted from the lowest at each wavevector.", "The phonons' mesh has 125 wavevectors, and a listed mode's share of the heat is that of all its equivalent wavevectors together. The modes nearest Γ also stand for the longer waves that the mesh misses, so their shares, and those of the lowest frequencies, depend on the mesh.", "Tunnelling between branches is in the conductivity, and is left out of the shares of the heat and of the medians.", "The 4f levels of Pm, which scatter phonons and hold heat in a real crystal, are left out.", "An element's sites are numbered in the order in which the structure lists them.", "Pm is taken as one isotope, and the defects that radioactive decay leaves in a real crystal, which lower its conductivity, are left out.", "Wavevectors q are in the reciprocal axes of the conventional cell.", "Our tests of these vibrations against measurement had no crystal with a partly filled 4f shell in the core.", "The remaining notes are on the crystal's structure and ground state.", "Pm is calculated as trivalent, with its 4f electrons held in the core, so their moment and levels are left out. Its PAW file is pslibrary's, regenerated with an added f projector that was set by agreement with VASP.", "The gap in r²SCAN is usually too narrow, but the 4f levels that are left out, above all Pr's and Tb's, can really lie inside a wide gap, and make the real one narrower still."], "values": {"conductivity_W_per_m_K": 5.1, "isotopically_pure_conductivity_W_per_m_K": 5.1, "conductivity_in_100_nm_grains_W_per_m_K": 3.3, "frequency_below_which_heat_is_carried_in_100_nm_grains_cm-1": {"50%": 56, "90%": 135}, "percent_of_heat_by_the_lowest_three_branches_in_100_nm_grains": 62, "lattice_thermal_diffusivity_mm2_per_s": 2.2, "isochoric_heat_capacity_MJ_per_m3_K": 2.35, "heat_carriers": {"median_free_path_nm": 69, "median_speed_km_per_s": 2.7, "median_lifetime_ps": 21, "percent_of_heat_capacity_that_carries_half_the_heat": 0.5}, "frequency_below_which_heat_is_carried_cm-1": {"50%": 45, "90%": 108}, "percent_of_heat_by_frequency_cm-1": {"0 to 40": 34, "40 to 60": 35, "60 to 80": 12, "80 to 100": 7, "100 to 120": 4, "120 to 140": 3, "140 to 160": 2, "over 160": 3}, "percent_of_heat_by_branch": {"1": 30, "2": 23, "3": 23, "4": 1, "5": 2, "6": 5, "7 to 120": 17}, "modes_that_carry_the_most_heat": [{"branch": 3, "at": "q = (1/5, 1/5, 0)", "equivalent_wavevectors": 12, "frequency_cm-1": 48, "speed_km_per_s": 5.4, "lifetime_ps": 22, "percent_of_heat": 16.2}, {"branch": 1, "at": "q = (1/5, 1/5, 0)", "equivalent_wavevectors": 12, "frequency_cm-1": 22, "speed_km_per_s": 2.5, "lifetime_ps": 88, "percent_of_heat": 13.5}, {"branch": 2, "at": "q = (1/5, 1/5, 0)", "equivalent_wavevectors": 12, "frequency_cm-1": 26, "speed_km_per_s": 3.1, "lifetime_ps": 39, "percent_of_heat": 9.2}, {"branch": 1, "at": "q = (2/5, 1/5, 1/5)", "equivalent_wavevectors": 24, "frequency_cm-1": 40, "speed_km_per_s": 2.7, "lifetime_ps": 26, "percent_of_heat": 6.9}, {"branch": 2, "at": "q = (2/5, 1/5, 1/5)", "equivalent_wavevectors": 24, "frequency_cm-1": 41, "speed_km_per_s": 2.6, "lifetime_ps": 21, "percent_of_heat": 5.2}, {"branch": 3, "at": "q = (2/5, 0, 0)", "equivalent_wavevectors": 6, "frequency_cm-1": 65, "speed_km_per_s": 5.2, "lifetime_ps": 16, "percent_of_heat": 4.4}, {"branch": 6, "at": "q = (2/5, 1/5, 1/5)", "equivalent_wavevectors": 24, "frequency_cm-1": 80, "speed_km_per_s": 3.7, "lifetime_ps": 7.7, "percent_of_heat": 3.7}, {"branch": 1, "at": "q = (2/5, 0, 0)", "equivalent_wavevectors": 6, "frequency_cm-1": 36, "speed_km_per_s": 2.9, "lifetime_ps": 25, "percent_of_heat": 2.2}], "heat_capacity_weighted_anharmonic_linewidth_percent_of_frequency": 3.6, "cubic_forces_at_classical_thermal_displacements_percent_of_harmonic": 21, "four_phonon_percent_of_heat_carrying_phonons_scattering": 5, "tunnelling_percent_of_conductivity": 16}, "structure": {"cell": {"a": 11.032}, "sites": [["Pm", "8a", 0, 0, 0], ["Pm", "24d", 0.2811, 0, 0.25], ["O", "48e", 0.1001, 0.1407, 0.6288]], "relaxed_in": "r²SCAN", "starting_structure": "a calculated one from the Materials Project"}, "ground_state": {"method": "r²SCAN", "program": "our DFT code", "energy_above_hull_meV_per_atom": 0, "magnetic_order_without_4f_moments": "none"}, "notes_on_the_results": {"notes": ["The conductivity would be 5% higher without four-phonon scattering, and 1% higher in the relaxation-time approximation.", "Our own correction for the longest sound waves, which phono3py's mesh samples poorly, gives 17% of the conductivity.", "The grains' walls are taken to scatter every phonon. The conductivity in grains includes 0.83 W/(m K) of tunnelling, which was calculated again with the walls' scattering added to the modes' widths.", "Tunnelling isn't calculated again for the mean values without four-phonon scattering and with one isotope of each element, but is held at 0.83 W/(m K).", "By the fitted force constants, the lowest optical mode at Γ is 79 cm⁻¹, with 95% of its kinetic energy on Pm (71% on Pm1 and 25% on Pm2); and the lowest mode of the waves that double the cell, at N, is 52 cm⁻¹, moving the atoms mostly across the wavevector, with 89% of its kinetic energy on Pm (63% on Pm2 and 26% on Pm1) and 11% on O. A mode can be low because its atoms are heavy, so these shares needn't show which atom is held most loosely.", "A separate calculation of its harmonic spectrum, by frozen waves, found no imaginary mode at its own wavevectors."]}, "run_times": {"this_property": ["Drawing of randomly displaced supercells: 3 s on 4 vCPUs (AMD EPYC).", "Our DFT code, r²SCAN single point, 40 runs: from 17 s (120 atoms, 2 k-points) to 83 s (200 atoms, 4 k-points) on 16 vCPUs (AMD EPYC), summing to 26 min.", "Our DFT code, r²SCAN DFPT permittivity and Born charges with their ground state (40 atoms, 3×3×3 k-mesh): 1.8 min on 16 vCPUs (AMD EPYC).", "phono3py and FourPhonon, phonon Boltzmann transport with three-phonon scattering and randomly sampled four-phonon processes, after a fit of force constants to given forces (40 atoms, 125 three-phonon q-points): 3.6 min on 16 vCPUs (AMD EPYC).", "Together these used 8.3 vCPU-hours."]}}